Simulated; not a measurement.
{"formula": "Fe(CO3)(SO4)", "space_group": "P-1", "property": "effective masses", "method": {"name": "r²SCAN+U+rVV10 without spin–orbit coupling or phonons, as the bare bands' conductivity masses, averaged over each edge's carriers at 300 K", "program": "The DFT code and BoltzTraP2 26.3.1"}, "notes": ["A carrier's mass is the harmonic mean over directions.", "The distance to the next band is the least at one k-point, among the states within 0.1 eV of the edge.", "The moments are held in their order, which a real crystal may have lost at 300 K. Another order, even of nearly the same energy, can halve or double a heavy mass.", "Values are capped at 50 mₑ. A heavier mass is only rough, and the interpolation's noise can make it far too light.", "These masses can depend strongly on the U, and with the same U two codes differed by a quarter in one of our tests. Real carriers in such a crystal may hop as small polarons, which are left out.", "The remaining notes are on the crystal's structure and ground state.", "In our tests on oxides, the gap in r²SCAN with a U missed measured ones by 0.5 eV on average, and was about as often too wide as too narrow.", "r²SCAN+U+rVV10 can choose the wrong magnetic order, or give one to a crystal that really has none."], "caution": "Some of these results are doubtful; see the notes after them.", "values": {"electron_mass_mₑ": "over 50", "electron_masses_by_direction_mₑ": {"at 8° from the normal to the ab plane": "over 50", "at 11° from [110]": "over 50", "at 5° from [1−10]": "over 50"}, "electron_mass_within_layers_mₑ": "over 50", "electron_density_of_states_mass_mₑ": 26, "effective_density_of_conduction_states_at_300_K_per_cm3": 3.3e+21, "distance_to_the_next_conduction_band_of_its_spin_eV": 0.0, "hole_mass_mₑ": 22, "hole_masses_by_direction_mₑ": {"at 11° from a": 12, "at 19° from [1−11]": 28, "at 22° from the normal to the ac plane": "over 50"}, "hole_mass_within_layers_mₑ": 20, "hole_density_of_states_mass_mₑ": 13, "effective_density_of_valence_states_at_300_K_per_cm3": 1.2e+21, "distance_to_the_next_valence_band_of_its_spin_eV": 0.0}, "structure": {"cell": {"a": 5.021, "b": 6.259, "c": 7.939, "alpha": 93, "beta": 96.78, "gamma": 93.16}, "sites": [["Fe", "2i", 0.1883, 0.2415, 0.3185], ["C", "2i", 0.2627, 0.2536, 0.0297], ["S", "2i", 0.2625, 0.7559, 0.4241], ["O", "2i", 0.0266, 0.2281, 0.0753], ["O", "2i", 0.1283, 0.5561, 0.3429], ["O", "2i", 0.1392, 0.8225, 0.5776], ["O", "2i", 0.2391, 0.9232, 0.3014], ["O", "2i", 0.306, 0.2492, 0.8784], ["O", "2i", 0.4494, 0.275, 0.5239], ["O", "2i", 0.4555, 0.2826, 0.1519]], "relaxed_in": "r²SCAN+U+rVV10 (U = 2.5 eV on Fe)", "starting_structure": "a calculated one from the Materials Project"}, "ground_state": {"method": "r²SCAN+U+rVV10", "program": "dft", "energy_above_hull_meV_per_atom": 127, "magnetic_order": "antiferromagnetic"}, "notes_on_the_results": {"notes": ["Electrons: 180 mₑ at 8° from the normal to the ab plane, 190 at 11° from [110] and 750 at 5° from [1−10], with a harmonic mean of 240. Within the layers the mass runs from 190 mₑ at 8° from [110] to 750 at 5° from [1−10], with a harmonic mean of 300. Their density-of-states mass, with all bands and valleys, is 25.8 mₑ. At the edge's own wavevector, the next band of its spin lies 0.05 eV higher. Among the states within 0.1 eV of the edge, that vertical distance falls to zero.", "Holes: 12.1 mₑ at 11° from a, 27.6 at 19° from [1−11] and 69 at 22° from the normal to the ac plane, with a harmonic mean of 22.4. Within the layers the mass runs from 12.3 mₑ at 5° from a to 54 along b, with a harmonic mean of 20.0, or 19.7 with the heavier counted as 50. Their density-of-states mass, with all bands and valleys, is 13.3 mₑ. At the edge's own wavevector, the next band of its spin lies 0.05 eV lower. Among the states within 0.1 eV of the edge, that vertical distance falls to zero.", "The gap of these bands, 1.36 eV, is well under HSE06's, 2.40, but HSE06 can overstate the gaps of such compounds, so either may be the nearer.", "The magnetic cell is twice as large as the crystal's primitive cell. That folds the bands, so the next band can be the same one, brought from another wavevector.", "The remaining notes are on the crystal's structure and ground state.", "The crystal's relaxation began in space group P2_1/m with 20 atoms in the primitive cell, and didn't keep that symmetry."], "on_the_method": {"known_error": "We have no test on magnets or on bands as narrow as its electrons' and holes', whose masses depend strongly on the functional and the U, and whose real carriers often hop as small polarons."}}, "run_times": {"this_property": ["r²SCAN+U+rVV10 single point with band energies, 5 runs (40 atoms, 84 k-points, spin-polarised): from 28 s (bands at 1 k-point) to 3.3 min (bands at 320 k-points) on 16 vCPUs (AMD EPYC), summing to 9.4 min.", "BoltzTraP2, band interpolation and Boltzmann transport (40 atoms, 22 bands, 181 irreducible k-points): 5 s on 4 vCPUs (AMD EPYC).", "Together these used 2.5 vCPU-hours."]}}